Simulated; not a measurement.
{"property": "capture of carriers at a defect's level", "host": "zinc-blende GaAs", "formula": "GaAs", "space_group": "F-43m", "defect": "Cu on a site of Ga next to a vacancy of As", "symbol": "Cu_Ga–v_As", "level": "(0/-1)", "series": ["Capture at the levels of Cu_Ga–v_As in zinc-blende GaAs", "Capture at the (0/-1) level of Cu_Ga in zinc-blende GaAs, alone and with a neighbouring defect", "Capture at the (0/-1) level of v_As in zinc-blende GaAs, alone and with a neighbouring defect"], "method": "Every value is calculated by DFT, and not measured, in our plane-wave PAW DFT code. Each is under its method's name: the screened hybrid HSE06; DD-r²SCAN, which is r²SCAN with a share of 1/ε∞ = 0.086 of unscreened exact exchange; the middle-range hybrid HISS; or plain r²SCAN, whose gap is too narrow. The cell has 216 sites, on r²SCAN's lattice, with one mean-value k-point and smooth cutoffs centred on 360 eV (HSE06 and HISS) and 450 eV (DD-r²SCAN and r²SCAN). The defect's runs and the band edges take large frozen cores for As. Each charge's start came from a search of many sites, shapes and spins in r²SCAN and HSE06, on an earlier build. HSE06 relaxed those starts. To find two states that a downhill path joins, one charge's structure is then given the other charge and relaxed. Each method relaxed both states at those spins, and followed each along the line through the minima, with closed shells kept unpolarised. Lower electronic states were searched for at both minima's structures, and not at the other points. The points take a looser SCF tolerance than the default, which moved a test's energy by under 0.2 meV. Where the carrier leaves its orbital on the defect, the difference of the two curves is extended as a straight line. Levels have Kumagai and Oba's correction (Phys. Rev. B 89, 195205), and count from that method's own band edges. The ions beyond the cell are added, as a second vibration that a point charge displaces, to the relaxation energies, Huang–Rhys factors, light, barriers and cross-sections. Cross-sections follow Alkauskas, Yan and Van de Walle (Phys. Rev. B 90, 075202), on each method's anharmonic curves. All take HSE06's electron–phonon coupling with the bands within 26 meV of the edge, uncorrected for the cell's charge, and a point charge's Sommerfeld factor at HSE06's harmonic mean mass. That analysis is by our own code. There is no spin–orbit coupling, dispersion term, vibrational entropy or narrowing of the gap by vibrations.", "lab_check": {"result": "This kind missed most of the marks that were set before it was compared with measurements. Only its levels passed. The figures are HSE06's, mostly for Si, Ge and GaN, and no gate oxide or silicon nitride was checked.", "levels": "Passed in HSE06 and DD-r²SCAN, and missed in the other two. 55 of 57 were found, and missed by 0.13 eV on average (10% of the gap), and by up to 0.67. DD-r²SCAN's missed by 0.13, HISS's by 0.18 and r²SCAN's by 0.28. Differences within a host missed by 0.14 eV, which is 90% of their mean size, though those over 0.2 eV had the right sign in 93% of pairs. The only three in oxides (Ga₂O₃ and ZnO) were all about 0.4 eV too shallow (34 to 71% of their depth). HSE06's gaps of GaN and AlN are 8% too narrow, and the other hybrids' 5 to 16% too wide. Oxides' gaps may be further off.", "relaxation_energies": "Missed. 20 were too large by 0.17 eV on average (53% of the measured mean), as an offset and not a factor, and the other hybrids' were larger still. In GaN about 0.07 eV of that comes from how the measured ones are defined. Changes within a host were good to 28%, and those over 0.1 eV had the right sign in 96% of pairs. Ten phonon energies were 37% too low, largely as they leave out the ions beyond the cell.", "light": "Missed. All 16 energies were too low, by 0.45 eV on average (17%; DD-r²SCAN's missed by 12% and HISS's by 11%) and by up to 1.3 in ZnO, though changes over 0.2 eV within a host all had the right sign. Ten widths in GaN were within 11% on average, but their order was unreliable.", "cross_sections": "Missed badly. 30 of 44 got a value. The 16 that release under three times their relaxation energy were off by a median factor of 10, and by up to 10⁵. The other 14 were off by a median factor of about 6,000, and by up to 10¹⁰ or more, nearly all too low, as were all 7 at attractive centres.", "barriers": "Missed. The cross-sections' own had a value for only 11, which missed by 0.02 eV on average, or as much as their size. Of the 16 classical barriers on the curves, 8 were under 0.1 eV, and the rest were 0.12 to 2.3 eV. So a high barrier or a small cross-section here doesn't show that the real capture is slow."}, "known_error": "A random sample, of 69 levels of 25 defects, was repeated in HSE06 in a cell about twice as large, at one k-point. In gaps over 2 eV the levels moved by 0.3% of the gap on average, the relaxation energies by 1.5% of their mean and the barriers by 5% of theirs. In narrower gaps those were 1.3%, 7% and 27%, the last mostly in a few cases. Cross-sections typically moved under twofold, but at worst by over 10⁵ (in Ge). By the later, fuller set of those repeats, about one in nine distances between the minima, and one in seven Huang–Rhys factors, moved by 10% or more. Searching 26 crossings in all coordinates changed their barriers by about 20% of their mean, and lowered 5 by over 0.1 eV. In a small cell, VASP's HSE06 repeated 172 sums of the two relaxation energies to 0.3% of their mean in the wider gaps, and to 0.5% in the narrower. In one more it ended in another electronic state, and was 55% higher. A barrier that rests on an extended curve is rough. Searching 61 defects again, with three times the random moves, found a lower state at 7 of their 183 stable charges (4%).", "definitions": "Q is the mass-weighted distance along the straight line from the higher charge's minimum (x = 0) to the lower's (x = 1). A charge's relaxation energy is its energy at the other's structure above its own minimum. Its phonon energy is from the cell's curvature along Q about that minimum, and its Huang–Rhys factor counts the phonons in its relaxation. A barrier on the curves is the least classical energy at which the two states meet, with the carrier at its band's edge. Tunnelling or a crossing off the line can make a real activation energy far lower, and a repulsive centre's field adds to it. Marcus's is (released − λ)²/4λ, for the mean relaxation energy λ, where the two are within twofold. A capture is inverted if it releases more than the final charge's relaxation energy. Light's energies are vertical ones, between the level and that band's edge. They're given where they lie in the gap and both charges keep the carrier on the defect, and don't show that it glows. A width is at half height, for a Gaussian. It takes one vibration along the line for all those in the cell, and so is narrower than they would give wherever soft and stiff ones both take part. A cross-section is for direct capture by many phonons alone, into one final structure, and is the coefficient over √(3kT/m), with the density-of-states mass. It leaves out capture through excited or hydrogen-like states, other vibrations, Auger capture and light, so a real one can be far larger. The carrier is taken to be in its band, though many oxides trap holes by themselves. A host's atom between the sites, with an empty site beside it, has sometimes just swung aside by about 1 Å, with its bonds whole. A small v is a vacancy.", "notes_with_values_in_HSE06_unless_they_name_another_method": ["Some of these results are doubtful; see the notes after them."], "band_gap_eV": {"HSE06": 1.35, "DD-r²SCAN": 1.35, "HISS": 1.72, "r²SCAN": 0.96}, "level_above_valence_band_eV": {"HSE06": 0.24, "DD-r²SCAN": 0.31, "HISS": 0.3, "r²SCAN": 0.19}, "distance_between_the_minima_u½Å": {"HSE06": 2.49, "DD-r²SCAN": 2.26, "HISS": 2.47, "r²SCAN": 1.96}, "longest_move_of_an_atom_Å": {"HSE06": 0.1, "DD-r²SCAN": 0.09, "HISS": 0.1, "r²SCAN": 0.07}, "part_of_each_relaxation_energy_from_ions_beyond_the_cell_eV": 0.01, "states": [{"charge": 0, "net_spin_μB": 1, "structure_in_HSE06": "One Cu lies 0.37 Å from a 4-fold site of Ga, with 3 As at 2.31 to 2.37 Å. A 4-fold site of As is empty, 2.81 Å from the Cu. Of the host's other atoms, these have drawn together: Ga–Ga from 4.01 to 2.92 Å.", "relaxation_energy_eV": {"HSE06": 0.11, "DD-r²SCAN": 0.09, "HISS": 0.13, "r²SCAN": 0.07}, "phonon_energy_meV": {"HSE06": 12, "DD-r²SCAN": 12, "HISS": 13, "r²SCAN": 11}, "Huang_Rhys_factor": {"HSE06": 8.3, "DD-r²SCAN": 7.1, "HISS": 9.4, "r²SCAN": 5.3}}, {"charge": -1, "net_spin_μB": 0, "structure_in_HSE06": "One Cu lies 0.30 Å from a 4-fold site of Ga, with 3 As at 2.32 Å. A 4-fold site of As is empty, 2.76 Å from the Cu.", "relaxation_energy_eV": {"HSE06": 0.13, "DD-r²SCAN": 0.12, "HISS": 0.15, "r²SCAN": 0.09}, "phonon_energy_meV": {"HSE06": 12, "DD-r²SCAN": 13, "HISS": 14, "r²SCAN": 13}, "Huang_Rhys_factor": {"HSE06": 9.6, "DD-r²SCAN": 8.2, "HISS": 10.0, "r²SCAN": 6.1}}], "electron_capture": {"reaction": "Cu_Ga–v_As(0) + e⁻ → Cu_Ga–v_As(-1)", "centre": "neutral", "energy_released_eV": {"HSE06": 1.11, "DD-r²SCAN": 1.04, "HISS": 1.42, "r²SCAN": 0.77}, "barrier_on_the_curves_eV": {"HSE06": 1.84, "DD-r²SCAN": 1.74, "HISS": "over 2.5", "r²SCAN": 1.0}, "Marcus's_barrier_eV": {"HSE06": 2.09, "DD-r²SCAN": 2.06, "HISS": "over 2.5", "r²SCAN": 1.52}, "emitted_light_eV": {"HSE06": 0.98, "DD-r²SCAN": 0.92, "HISS": 1.27, "r²SCAN": 0.68}, "its_width_at_0_K_eV": {"HSE06": 0.11, "DD-r²SCAN": 0.1, "HISS": 0.12, "r²SCAN": 0.09}, "absorbed_light_that_frees_the_carrier_eV": {"HSE06": 1.22, "DD-r²SCAN": 1.13, "HISS": 1.55, "r²SCAN": 0.84}, "doubts_on_the_cross_section": "In HSE06 the capture releases over three times its relaxation energy, where one vibration gives far too little, and other routes usually take over. The coupling is that of one of several orbitals of nearly the same energy, so the carrier's own may differ.", "direct_multiphonon_cross_section_at_300_K_cm²": {"HSE06": "under 1e-24", "DD-r²SCAN": "under 1e-24", "HISS": "under 1e-24", "r²SCAN": "under 1e-24"}, "in_HSE06": {"coupling_eV_per_u½Å": 0.0015, "coupling_taken_at": "Cu_Ga–v_As(-1)", "Sommerfeld_factor_at_300_K": 1.0}}, "hole_capture": {"reaction": "Cu_Ga–v_As(-1) + h⁺ → Cu_Ga–v_As(0)", "centre": "attractive", "energy_released_eV": {"HSE06": 0.24, "DD-r²SCAN": 0.31, "HISS": 0.3, "r²SCAN": 0.19}, "barrier_rests_on_an_extended_curve_in": "HSE06, DD-r²SCAN, HISS and r²SCAN", "barrier_on_the_curves_eV": {"HSE06": 0.06, "DD-r²SCAN": 0.17, "HISS": 0.07, "r²SCAN": 0.07}, "Marcus's_barrier_eV": {"HSE06": 0.03, "DD-r²SCAN": 0.1, "HISS": 0.04, "r²SCAN": 0.04}, "emitted_light_eV": {"HSE06": 0.14, "DD-r²SCAN": 0.22, "HISS": 0.16, "r²SCAN": 0.12}, "its_width_at_0_K_eV": {"HSE06": 0.08, "DD-r²SCAN": 0.08, "HISS": 0.1, "r²SCAN": 0.08}, "absorbed_light_that_frees_the_carrier_eV": {"HSE06": 0.37, "DD-r²SCAN": 0.43, "HISS": 0.45, "r²SCAN": 0.28}, "direct_multiphonon_cross_section_at_300_K_cm²": {"HSE06": 6.4e-14, "DD-r²SCAN": 3.1e-15, "HISS": 4e-14, "r²SCAN": 4.9e-14}, "its_range_among_the_hybrids_in_decades": 1.3, "in_HSE06": {"coupling_eV_per_u½Å": 0.02, "coupling_taken_at": "Cu_Ga–v_As(0)", "Sommerfeld_factor_at_300_K": 4.5, "coefficient_at_300_K_cm³_per_s": 9.7e-07, "cross_section_cm²": {"150 K": 4e-14, "450 K": 7.2e-14}, "its_activation_energy_near_300_K_eV": 0.01}}, "agreement_between_methods": {"the_level_lies": {"in the gap's lower half": "HSE06, DD-r²SCAN, HISS and r²SCAN"}, "the_lower_barrier_on_the_curves_is": {"the hole's": "HSE06, DD-r²SCAN, HISS and r²SCAN"}, "the_electron's_capture_is": {"inverted": "HSE06, DD-r²SCAN, HISS and r²SCAN"}, "the_hole's_capture_is": {"inverted": "HSE06, DD-r²SCAN, HISS and r²SCAN"}, "range_of_λ_among_the_hybrids_as_percent_of_its_mean": 30}, "atoms_in_HSE06": {"orbital_that_takes_the_carrier": "By Löwdin's projections at x = 0.5 and one k-point, which can make like atoms differ, it has 20% on As3 (mostly p), 16% on Cu1 (mostly d) and 11% on As2 (mostly p), and 18% on the half of the atoms that is furthest from the defect.", "bonds_and_near_distances_that_change_most_Å_from_0_to_-1": ["Ga3–Cu1 4.657 → 4.559", "Ga2–Cu1 4.041 → 3.956", "As2–Ga4 2.463 → 2.412", "As3–Cu1 2.370 → 2.323", "Ga6–As3 2.456 → 2.412", "Ga1–Cu1 3.996 → 3.956", "Ga5–As1 2.445 → 2.411", "Ga7–As3 2.433 → 2.407", "Ga2–Ga1 2.919 → 2.941"], "shortest_distances_between_a_vacancy's_neighbours_Å": ["Ga–Ga 2.92 → 2.94 (4.01 in the perfect crystal)", "Ga–Cu 4.00 → 3.96 (4.01 in the perfect crystal)", "Ga–Cu 4.04 → 3.96 (4.01 in the perfect crystal)", "Ga–Ga 4.07 → 4.06 (4.01 in the perfect crystal)", "Ga–Ga 4.08 → 4.06 (4.01 in the perfect crystal)", "Ga–Cu 4.66 → 4.56 (4.01 in the perfect crystal)"], "columns": "atom | place at x = 0, in Å from the defect's middle | move to x = 1, in Å | moments at x = 0 and 1, in μB | Bader charges likewise", "nearest_atoms": ["Cu1 | 0.79 -0.84 0.80 | 0.01 0.10 -0.01 | 0.23 0.00 | 0.23 0.17", "Ga1 | -2.14 -0.18 -1.83 | 0.03 -0.03 0.01 | 0.00 0.00 | 0.55 0.55", "Ga2 | -2.15 1.88 0.24 | 0.03 -0.01 0.02 | 0.00 0.00 | 0.55 0.55", "As1 | -0.81 -1.95 2.06 | 0.02 0.00 -0.07 | 0.04 0.00 | -0.76 -0.74", "As2 | 2.10 -1.91 -0.79 | -0.09 -0.03 0.00 | 0.11 0.00 | -0.72 -0.74", "As3 | 2.05 0.78 1.98 | -0.04 0.05 0.01 | 0.18 0.00 | -0.67 -0.74", "Ga3 | 0.86 2.49 -2.45 | 0.00 -0.01 0.02 | 0.00 0.00 | 0.74 0.74", "Ga4 | 0.63 -3.31 -2.18 | 0.03 -0.04 -0.02 | 0.03 0.00 | 0.80 0.80", "Ga5 | -2.21 -3.37 0.65 | 0.01 -0.02 0.01 | 0.02 0.00 | 0.81 0.81", "Ga6 | 0.61 2.21 3.37 | 0.05 0.04 0.03 | 0.02 0.00 | 0.80 0.80", "Ga7 | 3.49 2.20 0.62 | 0.00 0.01 0.05 | 0.01 0.00 | 0.81 0.81", "Ga8 | 3.53 -0.59 -2.21 | -0.04 -0.04 0.04 | 0.00 0.00 | 0.81 0.81"]}, "curves_in_HSE06": {"columns": "x | Q in u½Å | the cell's energy in eV above its own minimum, of Cu_Ga–v_As(0) | of Cu_Ga–v_As(-1). Brackets mark a point that the curve leaves out, as one charge's electrons are changing their state there or before it, and a dash one that wasn't obtained.", "points": ["-4.93 | -12.30 | 2.587 | 3.748", "-3.61 | -9.00 | 1.396 | 2.322", "-2.39 | -5.95 | 0.605 | 1.276", "-1.20 | -2.99 | 0.150 | 0.548", "0.00 | 0.00 | 0.000 | 0.115", "0.25 | 0.62 | 0.006 | 0.065", "0.50 | 1.25 | 0.024 | 0.029", "0.75 | 1.87 | 0.053 | 0.007", "1.00 | 2.49 | 0.091 | 0.000", "2.10 | 5.23 | (0.273) | 0.141", "3.26 | 8.13 | – | 0.602", "4.45 | 11.09 | – | 1.399", "5.70 | 14.21 | – | 2.594"]}, "host_crystal": {"primitive_cell_Å": ["2.8340 -2.8341 0.0000", "-2.8340 0.0000 -2.8340", "2.8340 2.8341 0.0000"], "supercell_matrix": [[3, 6, 3], [3, 0, 3], [3, 0, -3]], "nearest_image_Å": 17, "means_over_directions_in_r²SCAN": {"optical_permittivity": 11.67, "static_permittivity": 13.6, "mean_longitudinal_optical_phonon_meV": 36}, "masses_of_one_band_and_valley_in_HSE06": {"electron": {"density_of_states": 0.061, "harmonic_mean": 0.061}, "hole": {"density_of_states": 0.58, "harmonic_mean": 0.13}}}, "notes_on_the_results": {"notes_with_values_in_HSE06_unless_they_name_another_method": ["This Cu_Ga–v_As(0) lies 0.03 eV above the lowest that was found at that charge, though at one k-point that may only reflect how it's turned. The level between the two charges' lowest states is at 0.27 eV from the valence band's edge.", "Cu_Ga–v_As(0) is never the lowest charge (a negative U), by at least 0.24 eV: +1 and -1 are equal at 0.51 eV from the valence band's edge.", "In this host bonds that should be equal can come out slightly unequal. "]}, "run_times": ["HSE06 relaxation and search for lower electronic states in our DFT code, 3 runs (215 atoms): 33 to 53 s each on one H100.", "HSE06 in our DFT code: both charges' relaxations, the points of both curves, and the searches for lower electronic states (215 atoms): 414 s on one H100.", "HSE06 relaxation of the perfect supercell, and band edges in the primitive cell, in our DFT code (216 atoms): 17 s on one H200.", "HSE06 electron–phonon couplings with the band edges in our DFT code (215 atoms): 265 s on one H100.", "DD-r²SCAN in our DFT code: both charges' relaxations, the points of both curves, and the searches for lower electronic states (215 atoms): 474 s on one H100.", "DD-r²SCAN relaxation of the perfect supercell, and band edges in the primitive cell, in our DFT code (216 atoms): 23 s on one H100.", "HISS in our DFT code: both charges' relaxations, the points of both curves, and the searches for lower electronic states (215 atoms): 426 s on one H100.", "HISS relaxation of the perfect supercell, and band edges in the primitive cell, in our DFT code (216 atoms): 28 s on one H200.", "r²SCAN in our DFT code: both charges' relaxations, the points of both curves, and the searches for lower electronic states (215 atoms): 2,750 s on 32 vCPUs (AMD EPYC 9755).", "r²SCAN relaxation of the perfect supercell, and band edges in the primitive cell, in our DFT code (216 atoms): 41 s on 32 vCPUs (AMD EPYC)."]}